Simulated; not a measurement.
{"material": "amorphous B₀.₉Hf₀.₁O₀.₉₄N₀.₄ on 4H-SiC", "family": "amorphous insulators on GaN and silicon carbide", "design": {"channel": "4H-SiC", "host": "B", "guest": "Hf", "share": 0.1, "nitrogen": 0.3}, "what": "one periodic stack of amorphous B₀.₉Hf₀.₁O₀.₉₄N₀.₄ and 4H-SiC(0001), with two interfaces", "formula": "Hf5B49C120H24N25O58Si120", "method": "Quenched from the melt with the learned potential PET-MAD, and partly relaxed in r²SCAN with the channel's inner planes held. The barriers use this stack's line-up, HSE06 edges for the channel, and dielectric-dependent PBE0 edges for the vibrating glass. The channel is two mirrored halves, whose backs are capped with hydrogen and face each other across a gap.", "check_against_measurements": {"summary": "Barriers for holes were compared with 18 photoemission values from three groups, mostly of simple oxides on GaN. A change of insulator within one group's values was 0.63 eV off, against 1.03 eV for predicting no change, but among the metal oxides alone it was hardly better than predicting no change. Barriers for electrons failed the same check (1.6 eV off, no better than no change), and oxynitrides, the interface's own dipole and the other properties are unchecked.", "properties": {"barrier for holes": {"bar": "missed, with an error in a change of 0.63 eV, where 0.5 was allowed and predicting no change gives 1.03", "least_change_taken_as_resolved": "0.65 eV"}}, "failed": {"barrier for electrons": "an error in a change of 1.63 eV, against a bar of 0.50 and 1.60 for predicting no change"}}, "known_limit": "Against 12 measured cases on GaN and SiC, ten of this method's conduction edges were within about 0.8 eV, as often high as low. MgO's was about 3 eV too low, and that of an oxide of Al and Ti 1.5 eV too high. So a change in the barrier for electrons between insulators was no better than predicting none.", "caveats": ["By our own rule, a cell is partly crystallised if its cations' strongest Bragg peak is over half a perfect crystal's. Glassy ones have 0.15 to 0.4 of it, and some lie between.", "The hybrid's gaps of these glasses can miss those of real films by about 2 eV either way. Silica's is 9.9 eV against a measured 8.9 (Afanas'ev and Stesmans, 2000), and MgO's barriers on GaN are 2.3 eV for holes and 0.1 for electrons, against a measured 1.2 and 2.8 (Supardan and colleagues, 2019)."], "quench_ps": 13.8, "partly_crystallised": false, "strongest_bragg_peak_of_the_cations": 0.143, "barriers_ev": {"electrons": 3.478, "holes": 0.649}, "r2scan_gap_at_one_k_point_ev": 1.114, "largest_force_left_ev_angstrom": 0.123, "structure_from_learned_potential": {"lattice_angstrom": [[9.228, 5.328, 0.0], [-9.228, 5.328, 0.0], [0.0, 0.0, 47.172]], "sites_fractional": [["Si", 0.9973, 0.5101, 0.5816], ["Si", 0.1643, 0.8361, 0.5807], ["Si", 0.0025, 0.004, 0.5804], ["Si", 0.1586, 0.3262, 0.58], ["Si", 0.3313, 0.6675, 0.5748], ["Si", 0.3252, 0.1691, 0.581], ["Si", 0.5038, 0.5048, 0.5807], ["Si", 0.6677, 0.8342, 0.5806], ["Si", 0.4958, 0.0084, 0.5846], ["Si", 0.6648, 0.3338, 0.5805], ["Si", 0.8275, 0.6688, 0.5795], ["Si", 0.8322, 0.1726, 0.5819], ["C", 0.1662, 0.6698, 0.5672], ["C", 0.3303, 0.0025, 0.5688], ["C", 0.164, 0.1678, 0.565], ["C", 0.3308, 0.4986, 0.5694], ["C", 0.4986, 0.8383, 0.5704], ["C", 0.4971, 0.3346, 0.5684], ["C", 0.6639, 0.6693, 0.5653], ["C", 0.8325, 0.0037, 0.5688], ["C", 0.6633, 0.166, 0.5681], ["C", 0.8298, 0.5019, 0.5676], ["C", 0.9975, 0.8335, 0.5676], ["C", 0.9987, 0.341, 0.5687], ["Si", 0.1662, 0.6669, 0.5267], ["Si", 0.3331, 0.001, 0.5281], ["Si", 0.1661, 0.1664, 0.5265], ["Si", 0.333, 0.4991, 0.5273], ["Si", 0.5003, 0.8354, 0.5277], ["Si", 0.4996, 0.3335, 0.5279], ["Si", 0.6667, 0.6671, 0.5265], ["Si", 0.8335, 0.0008, 0.528], ["Si", 0.6657, 0.1661, 0.528], ["Si", 0.8323, 0.4998, 0.5275], ["Si", 0.9996, 0.8338, 0.5275], ["Si", 0.9991, 0.3344, 0.5279], ["C", 0.1667, 0.5, 0.5143], ["C", 0.3333, 0.8333, 0.5143], ["C", 0.1667, 1.0, 0.5143], ["C", 0.3333, 0.3333, 0.5143], ["C", 0.5, 0.6667, 0.5143], ["C", 0.5, 0.1667, 0.5143], ["C", 0.6667, 0.5, 0.5143], ["C", 0.8333, 0.8333, 0.5143], ["C", 0.6667, 1.0, 0.5143], ["C", 0.8333, 0.3333, 0.5143], ["C", 0.0, 0.6667, 0.5143], ["C", 0.0, 0.1667, 0.5143], ["Si", 0.1667, 0.5, 0.4742], ["Si", 0.3333, 0.8333, 0.4742], ["Si", 0.1667, 1.0, 0.4742], ["Si", 0.3333, 0.3333, 0.4742], ["Si", 0.5, 0.6667, 0.4742], ["Si", 0.5, 0.1667, 0.4742], ["Si", 0.6667, 0.5, 0.4742], ["Si", 0.8333, 0.8333, 0.4742], ["Si", 0.6667, 1.0, 0.4742], ["Si", 0.8333, 0.3333, 0.4742], ["Si", 0.0, 0.6667, 0.4742], ["Si", 0.0, 0.1667, 0.4742], ["C", 0.1667, 0.6667, 0.4608], ["C", 0.3333, 0.0, 0.4608], ["C", 0.1667, 0.1667, 0.4608], ["C", 0.3333, 0.5, 0.4608], ["C", 0.5, 0.8333, 0.4608], ["C", 0.5, 0.3333, 0.4608], ["C", 0.6667, 0.6667, 0.4608], ["C", 0.8333, 0.0, 0.4608], ["C", 0.6667, 0.1667, 0.4608], ["C", 0.8333, 0.5, 0.4608], ["C", 0.0, 0.8333, 0.4608], ["C", 0.0, 0.3333, 0.4608], ["Si", 0.1667, 0.6667, 0.4208], ["Si", 0.3333, 0.0, 0.4208], ["Si", 0.1667, 0.1667, 0.4208], ["Si", 0.3333, 0.5, 0.4208], ["Si", 0.5, 0.8333, 0.4208], ["Si", 0.5, 0.3333, 0.4208], ["Si", 0.6667, 0.6667, 0.4208], ["Si", 0.8333, 0.0, 0.4208], ["Si", 0.6667, 0.1667, 0.4208], ["Si", 0.8333, 0.5, 0.4208], ["Si", 0.0, 0.8333, 0.4208], ["Si", 0.0, 0.3333, 0.4208], ["C", 1.0, 0.5, 0.4076], ["C", 0.1667, 0.8333, 0.4076], ["C", 0.0, 0.0, 0.4076], ["C", 0.1667, 0.3333, 0.4076], ["C", 0.3333, 0.6667, 0.4076], ["C", 0.3333, 0.1667, 0.4076], ["C", 0.5, 0.5, 0.4076], ["C", 0.6667, 0.8333, 0.4076], ["C", 0.5, 1.0, 0.4076], ["C", 0.6667, 0.3333, 0.4076], ["C", 0.8333, 0.6667, 0.4076], ["C", 0.8333, 0.1667, 0.4076], ["Si", 1.0, 0.5, 0.3674], ["Si", 0.1667, 0.8333, 0.3674], ["Si", 0.0, 0.0, 0.3674], ["Si", 0.1667, 0.3333, 0.3674], ["Si", 0.3333, 0.6667, 0.3674], ["Si", 0.3333, 0.1667, 0.3674], ["Si", 0.5, 0.5, 0.3674], ["Si", 0.6667, 0.8333, 0.3674], ["Si", 0.5, 1.0, 0.3674], ["Si", 0.6667, 0.3333, 0.3674], ["Si", 0.8333, 0.6667, 0.3674], ["Si", 0.8333, 0.1667, 0.3674], ["C", 0.1667, 0.6667, 0.3541], ["C", 0.3333, 0.0, 0.3541], ["C", 0.1667, 0.1667, 0.3541], ["C", 0.3333, 0.5, 0.3541], ["C", 0.5, 0.8333, 0.3541], ["C", 0.5, 0.3333, 0.3541], ["C", 0.6667, 0.6667, 0.3541], ["C", 0.8333, 0.0, 0.3541], ["C", 0.6667, 0.1667, 0.3541], ["C", 0.8333, 0.5, 0.3541], ["C", 0.0, 0.8333, 0.3541], ["C", 0.0, 0.3333, 0.3541], ["H", 0.1667, 0.6667, 0.3314], ["H", 0.3333, 0.0, 0.3314], ["H", 0.1667, 0.1667, 0.3314], ["H", 0.3333, 0.5, 0.3314], ["H", 0.5, 0.8333, 0.3314], ["H", 0.5, 0.3333, 0.3314], ["H", 0.6667, 0.6667, 0.3314], ["H", 0.8333, 0.0, 0.3314], ["H", 0.6667, 0.1667, 0.3314], ["H", 0.8333, 0.5, 0.3314], ["H", 0.0, 0.8333, 0.3314], ["H", 0.0, 0.3333, 0.3314], ["Si", 0.999, 0.4959, 0.002], ["Si", 0.1619, 0.8236, 0.9998], ["Si", 0.9878, 0.9895, 0.9978], ["Si", 0.1648, 0.3324, 0.007], ["Si", 0.335, 0.6742, 0.0022], ["Si", 0.3427, 0.1695, 0.9974], ["Si", 0.4899, 0.4917, 0.0007], ["Si", 0.6539, 0.8324, 0.9978], ["Si", 0.4947, 0.0017, 0.9998], ["Si", 0.6729, 0.3308, 0.9991], ["Si", 0.8213, 0.6573, 0.9987], ["Si", 0.8321, 0.1608, 0.0013], ["C", 0.1632, 0.6616, 0.0146], ["C", 0.3264, 0.9977, 0.0125], ["C", 0.1657, 0.163, 0.0095], ["C", 0.3303, 0.5011, 0.0142], ["C", 0.499, 0.8385, 0.0147], ["C", 0.5044, 0.3326, 0.0131], ["C", 0.6581, 0.6642, 0.0118], ["C", 0.8278, 0.994, 0.0128], ["C", 0.6659, 0.1637, 0.0134], ["C", 0.8329, 0.4988, 0.0135], ["C", 0.9941, 0.8269, 0.0113], ["C", 0.9974, 0.3287, 0.0153], ["Si", 0.166, 0.6662, 0.0541], ["Si", 0.3323, 0.9999, 0.0529], ["Si", 0.1666, 0.165, 0.053], ["Si", 0.3334, 0.5009, 0.0544], ["Si", 0.5007, 0.8353, 0.0538], ["Si", 0.5019, 0.3331, 0.0532], ["Si", 0.6653, 0.6665, 0.0527], ["Si", 0.8314, 0.9981, 0.0531], ["Si", 0.666, 0.1658, 0.0534], ["Si", 0.8328, 0.5002, 0.0534], ["Si", 0.9984, 0.8317, 0.0525], ["Si", 0.9995, 0.3328, 0.055], ["C", 0.1667, 0.5, 0.0666], ["C", 0.3333, 0.8333, 0.0666], ["C", 0.1667, 1.0, 0.0666], ["C", 0.3333, 0.3333, 0.0666], ["C", 0.5, 0.6667, 0.0666], ["C", 0.5, 0.1667, 0.0666], ["C", 0.6667, 0.5, 0.0666], ["C", 0.8333, 0.8333, 0.0666], ["C", 0.6667, 1.0, 0.0666], ["C", 0.8333, 0.3333, 0.0666], ["C", 0.0, 0.6667, 0.0666], ["C", 0.0, 0.1667, 0.0666], ["Si", 0.1667, 0.5, 0.1068], ["Si", 0.3333, 0.8333, 0.1068], ["Si", 0.1667, 1.0, 0.1068], ["Si", 0.3333, 0.3333, 0.1068], ["Si", 0.5, 0.6667, 0.1068], ["Si", 0.5, 0.1667, 0.1068], ["Si", 0.6667, 0.5, 0.1068], ["Si", 0.8333, 0.8333, 0.1068], ["Si", 0.6667, 1.0, 0.1068], ["Si", 0.8333, 0.3333, 0.1068], ["Si", 0.0, 0.6667, 0.1068], ["Si", 0.0, 0.1667, 0.1068], ["C", 0.1667, 0.6667, 0.1201], ["C", 0.3333, 0.0, 0.1201], ["C", 0.1667, 0.1667, 0.1201], ["C", 0.3333, 0.5, 0.1201], ["C", 0.5, 0.8333, 0.1201], ["C", 0.5, 0.3333, 0.1201], ["C", 0.6667, 0.6667, 0.1201], ["C", 0.8333, 0.0, 0.1201], ["C", 0.6667, 0.1667, 0.1201], ["C", 0.8333, 0.5, 0.1201], ["C", 0.0, 0.8333, 0.1201], ["C", 0.0, 0.3333, 0.1201], ["Si", 0.1667, 0.6667, 0.1601], ["Si", 0.3333, 0.0, 0.1601], ["Si", 0.1667, 0.1667, 0.1601], ["Si", 0.3333, 0.5, 0.1601], ["Si", 0.5, 0.8333, 0.1601], ["Si", 0.5, 0.3333, 0.1601], ["Si", 0.6667, 0.6667, 0.1601], ["Si", 0.8333, 0.0, 0.1601], ["Si", 0.6667, 0.1667, 0.1601], ["Si", 0.8333, 0.5, 0.1601], ["Si", 0.0, 0.8333, 0.1601], ["Si", 0.0, 0.3333, 0.1601], ["C", 1.0, 0.5, 0.1734], ["C", 0.1667, 0.8333, 0.1734], ["C", 0.0, 0.0, 0.1734], ["C", 0.1667, 0.3333, 0.1734], ["C", 0.3333, 0.6667, 0.1734], ["C", 0.3333, 0.1667, 0.1734], ["C", 0.5, 0.5, 0.1734], ["C", 0.6667, 0.8333, 0.1734], ["C", 0.5, 1.0, 0.1734], ["C", 0.6667, 0.3333, 0.1734], ["C", 0.8333, 0.6667, 0.1734], ["C", 0.8333, 0.1667, 0.1734], ["Si", 1.0, 0.5, 0.2135], ["Si", 0.1667, 0.8333, 0.2135], ["Si", 0.0, 0.0, 0.2135], ["Si", 0.1667, 0.3333, 0.2135], ["Si", 0.3333, 0.6667, 0.2135], ["Si", 0.3333, 0.1667, 0.2135], ["Si", 0.5, 0.5, 0.2135], ["Si", 0.6667, 0.8333, 0.2135], ["Si", 0.5, 1.0, 0.2135], ["Si", 0.6667, 0.3333, 0.2135], ["Si", 0.8333, 0.6667, 0.2135], ["Si", 0.8333, 0.1667, 0.2135], ["C", 0.1667, 0.6667, 0.2269], ["C", 0.3333, 0.0, 0.2269], ["C", 0.1667, 0.1667, 0.2269], ["C", 0.3333, 0.5, 0.2269], ["C", 0.5, 0.8333, 0.2269], ["C", 0.5, 0.3333, 0.2269], ["C", 0.6667, 0.6667, 0.2269], ["C", 0.8333, 0.0, 0.2269], ["C", 0.6667, 0.1667, 0.2269], ["C", 0.8333, 0.5, 0.2269], ["C", 0.0, 0.8333, 0.2269], ["C", 0.0, 0.3333, 0.2269], ["H", 0.1667, 0.6667, 0.2496], ["H", 0.3333, 0.0, 0.2496], ["H", 0.1667, 0.1667, 0.2496], ["H", 0.3333, 0.5, 0.2496], ["H", 0.5, 0.8333, 0.2496], ["H", 0.5, 0.3333, 0.2496], ["H", 0.6667, 0.6667, 0.2496], ["H", 0.8333, 0.0, 0.2496], ["H", 0.6667, 0.1667, 0.2496], ["H", 0.8333, 0.5, 0.2496], ["H", 0.0, 0.8333, 0.2496], ["H", 0.0, 0.3333, 0.2496], ["N", 0.5806, 0.6408, 0.8003], ["N", 0.1083, 0.2695, 0.7416], ["B", 0.1164, 0.7578, 0.7891], ["N", 0.5852, 0.4632, 0.7412], ["B", 0.5452, 0.7122, 0.7734], ["B", 0.5179, 0.3408, 0.8503], ["O", 0.1967, 0.8851, 0.8068], ["O", 0.5377, 0.5416, 0.6149], ["N", 0.5986, 0.4265, 0.9359], ["O", 0.7711, 0.3628, 0.9135], ["B", 0.8406, 0.3758, 0.6974], ["B", 0.7537, 0.0742, 0.8758], ["B", 0.7444, 0.9517, 0.6764], ["O", 0.1482, 0.1755, 0.6545], ["O", 0.1814, 0.6481, 0.9285], ["B", 0.0512, 0.3715, 0.7444], ["O", 0.7597, 0.8405, 0.8315], ["B", 0.8578, 0.3252, 0.9631], ["B", 0.1874, 0.2825, 0.7677], ["B", 0.2065, 0.6288, 0.8174], ["N", 0.1312, 0.6822, 0.8386], ["B", 0.6678, 0.7893, 0.8083], ["O", 0.9825, 0.9527, 0.9076], ["B", 0.685, 0.4106, 0.735], ["B", 0.529, 0.0327, 0.7472], ["B", 0.9292, 0.9801, 0.8848], ["O", 0.7175, 0.6858, 0.9217], ["B", 0.1848, 0.2449, 0.7184], ["N", 0.5044, 0.0455, 0.6204], ["O", 0.3649, 0.7416, 0.7183], ["O", 0.6989, 0.8062, 0.6735], ["N", 0.3451, 0.3376, 0.7168], ["B", 0.3029, 0.7021, 0.9109], ["B", 0.4797, 0.7847, 0.9495], ["O", 0.9843, 0.4562, 0.9676], ["O", 0.9845, 0.0119, 0.8092], ["Hf", 0.8279, 0.3794, 0.8727], ["O", 0.6633, 0.3246, 0.6152], ["B", 0.2191, 0.8538, 0.8336], ["O", 0.6675, 0.8006, 0.6149], ["N", 0.1921, 0.6084, 0.6895], ["O", 0.4202, 0.0651, 0.9196], ["O", 0.4061, 0.9679, 0.7634], ["B", 0.3458, 0.7136, 0.6879], ["N", 0.8026, 0.475, 0.7132], ["O", 0.6766, 0.304, 0.7522], ["B", 0.8639, 0.6294, 0.7143], ["B", 0.0938, 0.4959, 0.6712], ["B", 0.1092, 0.0724, 0.6756], ["O", 0.1102, 0.2518, 0.793], ["Hf", 0.9826, 0.2519, 0.6478], ["O", 0.6128, 0.018, 0.8709], ["Hf", 0.422, 0.9382, 0.8877], ["B", 0.3666, 0.9784, 0.7001], ["B", 0.555, 0.6987, 0.6753], ["O", 0.5111, 0.0526, 0.7174], ["B", 0.9732, 0.6138, 0.8249], ["O", 0.8724, 0.0608, 0.6685], ["B", 0.0388, 0.797, 0.6755], ["N", 0.6354, 0.8662, 0.7869], ["N", 0.9466, 0.3895, 0.678], ["O", 0.7975, 0.6711, 0.6142], ["B", 0.4251, 0.3793, 0.7444], ["N", 0.3621, 0.9484, 0.6721], ["O", 0.2973, 0.1725, 0.615], ["O", 0.6035, 0.3119, 0.863], ["O", 0.5989, 0.7016, 0.7467], ["O", 0.6462, 0.9806, 0.6904], ["B", 0.7634, 0.2413, 0.7525], ["N", 0.2802, 0.7174, 0.8817], ["O", 0.8434, 0.1928, 0.6161], ["O", 0.1116, 0.124, 0.7025], ["N", 0.6258, 0.8363, 0.9619], ["O", 0.9499, 0.9659, 0.9643], ["O", 0.8494, 0.1149, 0.7909], ["O", 0.9977, 0.5555, 0.6152], ["N", 0.72, 0.3232, 0.9635], ["O", 0.9708, 0.6704, 0.7991], ["B", 0.224, 0.6163, 0.7189], ["N", 0.673, 0.084, 0.7575], ["O", 0.8522, 0.2087, 0.8672], ["B", 0.7164, 0.0137, 0.7788], ["O", 0.3798, 0.6244, 0.7727], ["O", 0.79, 0.6337, 0.9644], ["O", 0.4496, 0.735, 0.6693], ["N", 0.3462, 0.7066, 0.9671], ["N", 0.395, 0.1969, 0.9612], ["O", 0.1456, 0.4624, 0.6479], ["N", 0.341, 0.3416, 0.77], ["B", 0.4308, 0.0903, 0.9476], ["B", 0.9016, 0.9428, 0.8326], ["B", 0.0534, 0.6885, 0.6286], ["O", 0.8603, 0.5067, 0.838], ["B", 0.6943, 0.365, 0.9361], ["O", 0.8583, 0.1961, 0.9666], ["O", 0.9116, 0.3261, 0.7516], ["O", 0.1338, 0.825, 0.7579], ["B", 0.6463, 0.0944, 0.7012], ["N", 0.0103, 0.7443, 0.7055], ["O", 0.7457, 0.2311, 0.705], ["B", 0.6985, 0.584, 0.9405], ["O", 0.1513, 0.8141, 0.6151], ["O", 0.793, 0.6899, 0.7274], ["N", 0.2575, 0.949, 0.7212], ["Hf", 0.8046, 0.8893, 0.9333], ["Hf", 0.3863, 0.4774, 0.8065], ["O", 0.0129, 0.6934, 0.6558], ["N", 0.1948, 0.6692, 0.7893], ["B", 0.1613, 0.1564, 0.6239], ["B", 0.6682, 0.671, 0.6174], ["B", 0.2797, 0.9261, 0.75], ["B", 0.4604, 0.0359, 0.6516], ["B", 0.4717, 0.3521, 0.9531], ["O", 0.8021, 0.9918, 0.8918], ["O", 0.5679, 0.1842, 0.6583], ["O", 0.4799, 0.0183, 0.9654], ["B", 0.2236, 0.7106, 0.9541], ["O", 0.0762, 0.9354, 0.6692], ["O", 0.1436, 0.2837, 0.6136], ["O", 0.1599, 0.7856, 0.9658], ["O", 0.3055, 0.9452, 0.8534], ["O", 0.4305, 0.3699, 0.8379], ["B", 0.1129, 0.8304, 0.7249], ["N", 0.5126, 0.5541, 0.6825], ["O", 0.4367, 0.446, 0.9675], ["B", 0.1463, 0.6345, 0.8684], ["O", 0.9729, 0.986, 0.8578], ["N", 0.1577, 0.5305, 0.7431], ["O", 0.0316, 0.5159, 0.8793], ["O", 0.2616, 0.5451, 0.8254], ["B", 0.5926, 0.1981, 0.6296], ["B", 0.9772, 0.1239, 0.7973], ["B", 0.247, 0.6134, 0.7678], ["O", 0.033, 0.025, 0.6142], ["B", 0.4272, 0.4426, 0.6967], ["B", 0.655, 0.6191, 0.7384], ["N", 0.4499, 0.7998, 0.9202]]}, "structure_after_r2scan": {"lattice_angstrom": [[9.228, 5.328, 0.0], [-9.228, 5.328, 0.0], [0.0, 0.0, 47.172]], "sites_fractional": [["Si", 0.0002, 0.5088, 0.5816], ["Si", 0.1682, 0.8354, 0.5808], ["Si", 0.0064, 0.0029, 0.5807], ["Si", 0.163, 0.3253, 0.5801], ["Si", 0.3339, 0.6672, 0.5752], ["Si", 0.3302, 0.1683, 0.5804], ["Si", 0.5063, 0.504, 0.5809], ["Si", 0.6706, 0.8335, 0.5812], ["Si", 0.5012, 0.0094, 0.5849], ["Si", 0.6678, 0.3342, 0.5802], ["Si", 0.8307, 0.668, 0.5799], ["Si", 0.8367, 0.1731, 0.5828], ["C", 0.1689, 0.669, 0.5669], ["C", 0.3342, 0.0016, 0.5685], ["C", 0.1672, 0.1667, 0.5648], ["C", 0.3336, 0.4985, 0.5691], ["C", 0.5017, 0.838, 0.5704], ["C", 0.5003, 0.3349, 0.5679], ["C", 0.6667, 0.669, 0.5653], ["C", 0.8357, 0.0034, 0.5692], ["C", 0.6679, 0.167, 0.568], ["C", 0.8327, 0.5018, 0.5674], ["C", 0.0004, 0.8326, 0.5677], ["C", 0.0025, 0.3403, 0.5687], ["Si", 0.1665, 0.6667, 0.5268], ["Si", 0.3336, 0.0006, 0.5282], ["Si", 0.1663, 0.166, 0.5266], ["Si", 0.3332, 0.499, 0.5273], ["Si", 0.5006, 0.8352, 0.5279], ["Si", 0.5001, 0.3336, 0.5278], ["Si", 0.6672, 0.667, 0.5268], ["Si", 0.834, 0.0006, 0.5285], ["Si", 0.6666, 0.1663, 0.5283], ["Si", 0.8328, 0.4998, 0.5276], ["Si", 0.0, 0.8336, 0.5277], ["Si", 0.9997, 0.3343, 0.5282], ["C", 0.1667, 0.5, 0.5143], ["C", 0.3333, 0.8333, 0.5143], ["C", 0.1667, 1.0, 0.5143], ["C", 0.3333, 0.3333, 0.5143], ["C", 0.5, 0.6667, 0.5143], ["C", 0.5, 0.1667, 0.5143], ["C", 0.6667, 0.5, 0.5143], ["C", 0.8333, 0.8333, 0.5143], ["C", 0.6667, 1.0, 0.5143], ["C", 0.8333, 0.3333, 0.5143], ["C", 0.0, 0.6667, 0.5143], ["C", 0.0, 0.1667, 0.5143], ["Si", 0.1667, 0.5, 0.4742], ["Si", 0.3333, 0.8333, 0.4742], ["Si", 0.1667, 1.0, 0.4742], ["Si", 0.3333, 0.3333, 0.4742], ["Si", 0.5, 0.6667, 0.4742], ["Si", 0.5, 0.1667, 0.4742], ["Si", 0.6667, 0.5, 0.4742], ["Si", 0.8333, 0.8333, 0.4742], ["Si", 0.6667, 1.0, 0.4742], ["Si", 0.8333, 0.3333, 0.4742], ["Si", 0.0, 0.6667, 0.4742], ["Si", 0.0, 0.1667, 0.4742], ["C", 0.1667, 0.6667, 0.4608], ["C", 0.3333, 0.0, 0.4608], ["C", 0.1667, 0.1667, 0.4608], ["C", 0.3333, 0.5, 0.4608], ["C", 0.5, 0.8333, 0.4608], ["C", 0.5, 0.3333, 0.4608], ["C", 0.6667, 0.6667, 0.4608], ["C", 0.8333, 0.0, 0.4608], ["C", 0.6667, 0.1667, 0.4608], ["C", 0.8333, 0.5, 0.4608], ["C", 0.0, 0.8333, 0.4608], ["C", 0.0, 0.3333, 0.4608], ["Si", 0.1667, 0.6667, 0.4208], ["Si", 0.3333, 0.0, 0.4208], ["Si", 0.1667, 0.1667, 0.4208], ["Si", 0.3333, 0.5, 0.4208], ["Si", 0.5, 0.8333, 0.4208], ["Si", 0.5, 0.3333, 0.4208], ["Si", 0.6667, 0.6667, 0.4208], ["Si", 0.8333, 0.0, 0.4208], ["Si", 0.6667, 0.1667, 0.4208], ["Si", 0.8333, 0.5, 0.4208], ["Si", 0.0, 0.8333, 0.4208], ["Si", 0.0, 0.3333, 0.4208], ["C", 1.0, 0.5, 0.4076], ["C", 0.1667, 0.8333, 0.4076], ["C", 0.0, 0.0, 0.4076], ["C", 0.1667, 0.3333, 0.4076], ["C", 0.3333, 0.6667, 0.4076], ["C", 0.3333, 0.1667, 0.4076], ["C", 0.5, 0.5, 0.4076], ["C", 0.6667, 0.8333, 0.4076], ["C", 0.5, 1.0, 0.4076], ["C", 0.6667, 0.3333, 0.4076], ["C", 0.8333, 0.6667, 0.4076], ["C", 0.8333, 0.1667, 0.4076], ["Si", 1.0, 0.5, 0.3674], ["Si", 0.1667, 0.8333, 0.3674], ["Si", 0.0, 0.0, 0.3674], ["Si", 0.1667, 0.3333, 0.3674], ["Si", 0.3333, 0.6667, 0.3674], ["Si", 0.3333, 0.1667, 0.3674], ["Si", 0.5, 0.5, 0.3674], ["Si", 0.6667, 0.8333, 0.3674], ["Si", 0.5, 1.0, 0.3674], ["Si", 0.6667, 0.3333, 0.3674], ["Si", 0.8333, 0.6667, 0.3674], ["Si", 0.8333, 0.1667, 0.3674], ["C", 0.1667, 0.6667, 0.3541], ["C", 0.3333, 0.0, 0.3541], ["C", 0.1667, 0.1667, 0.3541], ["C", 0.3333, 0.5, 0.3541], ["C", 0.5, 0.8333, 0.3541], ["C", 0.5, 0.3333, 0.3541], ["C", 0.6667, 0.6667, 0.3541], ["C", 0.8333, 0.0, 0.3541], ["C", 0.6667, 0.1667, 0.3541], ["C", 0.8333, 0.5, 0.3541], ["C", 0.0, 0.8333, 0.3541], ["C", 0.0, 0.3333, 0.3541], ["H", 0.1667, 0.6667, 0.3314], ["H", 0.3333, 0.0, 0.3314], ["H", 0.1667, 0.1667, 0.3314], ["H", 0.3333, 0.5, 0.3314], ["H", 0.5, 0.8333, 0.3314], ["H", 0.5, 0.3333, 0.3314], ["H", 0.6667, 0.6667, 0.3314], ["H", 0.8333, 0.0, 0.3314], ["H", 0.6667, 0.1667, 0.3314], ["H", 0.8333, 0.5, 0.3314], ["H", 0.0, 0.8333, 0.3314], ["H", 0.0, 0.3333, 0.3314], ["Si", 0.0019, 0.4974, 0.0017], ["Si", 0.164, 0.8248, 0.9996], ["Si", 0.9892, 0.9902, 0.9974], ["Si", 0.1658, 0.3322, 0.0065], ["Si", 0.3373, 0.6748, 0.0019], ["Si", 0.3445, 0.169, 0.9969], ["Si", 0.4914, 0.491, 0.0004], ["Si", 0.6573, 0.8321, 0.9988], ["Si", 0.4971, 0.0008, 0.9999], ["Si", 0.675, 0.3305, 0.999], ["Si", 0.823, 0.6577, 0.9983], ["Si", 0.8339, 0.1609, 0.001], ["C", 0.1652, 0.6625, 0.0146], ["C", 0.3285, 0.9977, 0.0125], ["C", 0.1672, 0.1628, 0.0093], ["C", 0.3316, 0.5009, 0.014], ["C", 0.5006, 0.8379, 0.0152], ["C", 0.5055, 0.3323, 0.0131], ["C", 0.6598, 0.6629, 0.0122], ["C", 0.8306, 0.9953, 0.0132], ["C", 0.6676, 0.1635, 0.0135], ["C", 0.835, 0.4996, 0.0134], ["C", 0.9956, 0.8272, 0.0111], ["C", 0.9991, 0.3293, 0.0153], ["Si", 0.1661, 0.6661, 0.0538], ["Si", 0.3326, 0.9999, 0.0527], ["Si", 0.1667, 0.1651, 0.0529], ["Si", 0.3334, 0.5011, 0.0542], ["Si", 0.5007, 0.8351, 0.0539], ["Si", 0.5023, 0.3331, 0.053], ["Si", 0.6654, 0.6658, 0.0526], ["Si", 0.8318, 0.9985, 0.053], ["Si", 0.6663, 0.1654, 0.0532], ["Si", 0.8333, 0.5005, 0.0532], ["Si", 0.9985, 0.8317, 0.0522], ["Si", 0.9997, 0.3328, 0.0548], ["C", 0.1667, 0.5, 0.0666], ["C", 0.3333, 0.8333, 0.0666], ["C", 0.1667, 1.0, 0.0666], ["C", 0.3333, 0.3333, 0.0666], ["C", 0.5, 0.6667, 0.0666], ["C", 0.5, 0.1667, 0.0666], ["C", 0.6667, 0.5, 0.0666], ["C", 0.8333, 0.8333, 0.0666], ["C", 0.6667, 1.0, 0.0666], ["C", 0.8333, 0.3333, 0.0666], ["C", 0.0, 0.6667, 0.0666], ["C", 0.0, 0.1667, 0.0666], ["Si", 0.1667, 0.5, 0.1068], ["Si", 0.3333, 0.8333, 0.1068], ["Si", 0.1667, 1.0, 0.1068], ["Si", 0.3333, 0.3333, 0.1068], ["Si", 0.5, 0.6667, 0.1068], ["Si", 0.5, 0.1667, 0.1068], ["Si", 0.6667, 0.5, 0.1068], ["Si", 0.8333, 0.8333, 0.1068], ["Si", 0.6667, 1.0, 0.1068], ["Si", 0.8333, 0.3333, 0.1068], ["Si", 0.0, 0.6667, 0.1068], ["Si", 0.0, 0.1667, 0.1068], ["C", 0.1667, 0.6667, 0.1201], ["C", 0.3333, 0.0, 0.1201], ["C", 0.1667, 0.1667, 0.1201], ["C", 0.3333, 0.5, 0.1201], ["C", 0.5, 0.8333, 0.1201], ["C", 0.5, 0.3333, 0.1201], ["C", 0.6667, 0.6667, 0.1201], ["C", 0.8333, 0.0, 0.1201], ["C", 0.6667, 0.1667, 0.1201], ["C", 0.8333, 0.5, 0.1201], ["C", 0.0, 0.8333, 0.1201], ["C", 0.0, 0.3333, 0.1201], ["Si", 0.1667, 0.6667, 0.1601], ["Si", 0.3333, 0.0, 0.1601], ["Si", 0.1667, 0.1667, 0.1601], ["Si", 0.3333, 0.5, 0.1601], ["Si", 0.5, 0.8333, 0.1601], ["Si", 0.5, 0.3333, 0.1601], ["Si", 0.6667, 0.6667, 0.1601], ["Si", 0.8333, 0.0, 0.1601], ["Si", 0.6667, 0.1667, 0.1601], ["Si", 0.8333, 0.5, 0.1601], ["Si", 0.0, 0.8333, 0.1601], ["Si", 0.0, 0.3333, 0.1601], ["C", 1.0, 0.5, 0.1734], ["C", 0.1667, 0.8333, 0.1734], ["C", 0.0, 0.0, 0.1734], ["C", 0.1667, 0.3333, 0.1734], ["C", 0.3333, 0.6667, 0.1734], ["C", 0.3333, 0.1667, 0.1734], ["C", 0.5, 0.5, 0.1734], ["C", 0.6667, 0.8333, 0.1734], ["C", 0.5, 1.0, 0.1734], ["C", 0.6667, 0.3333, 0.1734], ["C", 0.8333, 0.6667, 0.1734], ["C", 0.8333, 0.1667, 0.1734], ["Si", 1.0, 0.5, 0.2135], ["Si", 0.1667, 0.8333, 0.2135], ["Si", 0.0, 0.0, 0.2135], ["Si", 0.1667, 0.3333, 0.2135], ["Si", 0.3333, 0.6667, 0.2135], ["Si", 0.3333, 0.1667, 0.2135], ["Si", 0.5, 0.5, 0.2135], ["Si", 0.6667, 0.8333, 0.2135], ["Si", 0.5, 1.0, 0.2135], ["Si", 0.6667, 0.3333, 0.2135], ["Si", 0.8333, 0.6667, 0.2135], ["Si", 0.8333, 0.1667, 0.2135], ["C", 0.1667, 0.6667, 0.2269], ["C", 0.3333, 0.0, 0.2269], ["C", 0.1667, 0.1667, 0.2269], ["C", 0.3333, 0.5, 0.2269], ["C", 0.5, 0.8333, 0.2269], ["C", 0.5, 0.3333, 0.2269], ["C", 0.6667, 0.6667, 0.2269], ["C", 0.8333, 0.0, 0.2269], ["C", 0.6667, 0.1667, 0.2269], ["C", 0.8333, 0.5, 0.2269], ["C", 0.0, 0.8333, 0.2269], ["C", 0.0, 0.3333, 0.2269], ["H", 0.1667, 0.6667, 0.2496], ["H", 0.3333, 0.0, 0.2496], ["H", 0.1667, 0.1667, 0.2496], ["H", 0.3333, 0.5, 0.2496], ["H", 0.5, 0.8333, 0.2496], ["H", 0.5, 0.3333, 0.2496], ["H", 0.6667, 0.6667, 0.2496], ["H", 0.8333, 0.0, 0.2496], ["H", 0.6667, 0.1667, 0.2496], ["H", 0.8333, 0.5, 0.2496], ["H", 0.0, 0.8333, 0.2496], ["H", 0.0, 0.3333, 0.2496], ["N", 0.62, 0.64, 0.8041], ["N", 0.1526, 0.2662, 0.7427], ["B", 0.1483, 0.75, 0.7892], ["N", 0.6294, 0.4604, 0.744], ["B", 0.5883, 0.7115, 0.7766], ["B", 0.5435, 0.33, 0.8516], ["O", 0.2275, 0.8806, 0.8065], ["O", 0.5405, 0.54, 0.6148], ["N", 0.603, 0.4251, 0.936], ["O", 0.7939, 0.3816, 0.915], ["B", 0.8731, 0.3716, 0.6983], ["B", 0.7812, 0.08, 0.877], ["B", 0.7826, 0.9456, 0.6783], ["O", 0.1679, 0.1742, 0.6543], ["O", 0.201, 0.6708, 0.927], ["B", 0.0903, 0.3646, 0.7455], ["O", 0.8132, 0.8425, 0.8333], ["B", 0.8635, 0.3274, 0.9626], ["B", 0.2316, 0.2865, 0.769], ["B", 0.2383, 0.6255, 0.8186], ["N", 0.1606, 0.6815, 0.839], ["B", 0.7155, 0.7887, 0.8111], ["O", 0.9781, 0.9121, 0.909], ["B", 0.7265, 0.4068, 0.7368], ["B", 0.567, 0.0191, 0.7493], ["B", 0.9525, 0.9739, 0.8873], ["O", 0.7035, 0.6813, 0.9219], ["B", 0.2312, 0.2445, 0.7197], ["N", 0.516, 0.0478, 0.6204], ["O", 0.4054, 0.7328, 0.7198], ["O", 0.7435, 0.8023, 0.6744], ["N", 0.3915, 0.3339, 0.7191], ["B", 0.3267, 0.7131, 0.9108], ["B", 0.4897, 0.788, 0.9504], ["O", 0.9901, 0.4582, 0.9674], ["O", 0.0369, 0.0311, 0.8127], ["Hf", 0.8585, 0.3922, 0.8745], ["O", 0.6665, 0.3282, 0.6147], ["B", 0.2487, 0.8515, 0.8332], ["O", 0.67, 0.7985, 0.6152], ["N", 0.2351, 0.5949, 0.6907], ["O", 0.4402, 0.0709, 0.9193], ["O", 0.4424, 0.9512, 0.765], ["B", 0.3884, 0.6999, 0.69], ["N", 0.8427, 0.4727, 0.715], ["O", 0.7147, 0.2946, 0.7528], ["B", 0.9053, 0.6277, 0.7164], ["B", 0.1285, 0.4953, 0.6718], ["B", 0.1443, 0.0745, 0.6756], ["O", 0.1525, 0.2667, 0.7941], ["Hf", 0.0014, 0.2537, 0.6478], ["O", 0.6399, 0.0105, 0.8712], ["Hf", 0.4488, 0.9451, 0.8871], ["B", 0.409, 0.9734, 0.7023], ["B", 0.6007, 0.6916, 0.6776], ["O", 0.5492, 0.0387, 0.7198], ["B", 0.0031, 0.6167, 0.8259], ["O", 0.8965, 0.0589, 0.6666], ["B", 0.0717, 0.7983, 0.6767], ["N", 0.6838, 0.8663, 0.7897], ["N", 0.9823, 0.3883, 0.6796], ["O", 0.8004, 0.6697, 0.6143], ["B", 0.4698, 0.3777, 0.7469], ["N", 0.4048, 0.9444, 0.6741], ["O", 0.3076, 0.1708, 0.6143], ["O", 0.6292, 0.299, 0.8637], ["O", 0.6402, 0.6964, 0.7501], ["O", 0.6952, 0.9705, 0.6966], ["B", 0.8014, 0.233, 0.7542], ["N", 0.3127, 0.7212, 0.8813], ["O", 0.8539, 0.1954, 0.6167], ["O", 0.1582, 0.1281, 0.7024], ["N", 0.633, 0.8377, 0.9634], ["O", 0.9532, 0.9715, 0.964], ["O", 0.8917, 0.1201, 0.7934], ["O", 0.0023, 0.5542, 0.6149], ["N", 0.7259, 0.3254, 0.9638], ["O", 0.0017, 0.6648, 0.7993], ["B", 0.2647, 0.6062, 0.7204], ["N", 0.7129, 0.0765, 0.7593], ["O", 0.8731, 0.2168, 0.8689], ["B", 0.7608, 0.0125, 0.7812], ["O", 0.4205, 0.6275, 0.7754], ["O", 0.7915, 0.6368, 0.964], ["O", 0.4948, 0.7268, 0.6715], ["N", 0.3512, 0.711, 0.9671], ["N", 0.4001, 0.1956, 0.9609], ["O", 0.1638, 0.4683, 0.6456], ["N", 0.384, 0.3439, 0.772], ["B", 0.4404, 0.0919, 0.9473], ["B", 0.9499, 0.9557, 0.8352], ["B", 0.0661, 0.6861, 0.6292], ["O", 0.888, 0.52, 0.8406], ["B", 0.7051, 0.3715, 0.9365], ["O", 0.8628, 0.1977, 0.9664], ["O", 0.9491, 0.3171, 0.7514], ["O", 0.1695, 0.8152, 0.7582], ["B", 0.6842, 0.0846, 0.7038], ["N", 0.0486, 0.7462, 0.7063], ["O", 0.7648, 0.226, 0.7022], ["B", 0.6955, 0.5831, 0.9403], ["O", 0.1615, 0.8116, 0.615], ["O", 0.8383, 0.6876, 0.7313], ["N", 0.2984, 0.9458, 0.7228], ["Hf", 0.8042, 0.8864, 0.933], ["Hf", 0.4231, 0.4787, 0.8087], ["O", 0.036, 0.6911, 0.6568], ["N", 0.2268, 0.6627, 0.7903], ["B", 0.1728, 0.1532, 0.6241], ["B", 0.6709, 0.669, 0.618], ["B", 0.3181, 0.9159, 0.7512], ["B", 0.482, 0.0379, 0.6528], ["B", 0.4753, 0.3504, 0.9527], ["O", 0.8368, 0.0069, 0.8942], ["O", 0.5717, 0.1916, 0.6577], ["O", 0.4857, 0.0186, 0.9657], ["B", 0.2332, 0.7204, 0.9535], ["O", 0.113, 0.9374, 0.6692], ["O", 0.1526, 0.2803, 0.6133], ["O", 0.1643, 0.7897, 0.9657], ["O", 0.3328, 0.946, 0.8531], ["O", 0.456, 0.3616, 0.8402], ["B", 0.1526, 0.8293, 0.7259], ["N", 0.5626, 0.5481, 0.6842], ["O", 0.4379, 0.4431, 0.9674], ["B", 0.1775, 0.6362, 0.8684], ["O", 0.0118, 0.0034, 0.8612], ["N", 0.1987, 0.5235, 0.7449], ["O", 0.0654, 0.5163, 0.8797], ["O", 0.2961, 0.5461, 0.8277], ["B", 0.5954, 0.2022, 0.6293], ["B", 0.023, 0.137, 0.7997], ["B", 0.2857, 0.6094, 0.7697], ["O", 0.0436, 0.0222, 0.6142], ["B", 0.4771, 0.4366, 0.6988], ["B", 0.6994, 0.6161, 0.7422], ["N", 0.4721, 0.8076, 0.9211]]}, "definitions": "The barrier for holes is the channel's valence edge less the insulator's, and that for electrons is the insulator's conduction edge less the channel's. By our own rule, the glass's valence edge passes over one filled level for every 20 anions, which in oxides usually puts it 0.2 to 0.7 eV under the highest, and with nitrogen can put it further. Its conduction edge passes over up to as many empty levels that are spread over fewer than ten atoms.", "run_times": ["r²SCAN and HSE06 on the channel's crystal (8 atoms): 8 s on 16 vCPUs (Intel Xeon).", "melt, quench and vibrations of the glass with PET-MAD, 6 runs (134 atoms): 1,932 to 4,497 s each on 4 vCPUs (AMD EPYC, Intel Xeon).", "r²SCAN relaxation of the glass in the DFT code, 6 runs (134 atoms): 381 to 824 s each on 16 vCPUs (AMD EPYC, Intel Xeon).", "levels of the glass in the DFT code, once with HSE06 and twice with dielectric-dependent PBE0, 6 runs (134 atoms): 260 to 467 s each on 16 vCPUs (AMD EPYC).", "melt and quench of the insulator on the channel with PET-MAD, 10 runs (305 atoms): 695 to 1,688 s each on 16 vCPUs (AMD EPYC, Intel Xeon).", "r²SCAN relaxation of the stack in the DFT code, 10 runs (401 atoms): 182 to 498 s each on 16 vCPUs (AMD EPYC, Intel Xeon)."]}